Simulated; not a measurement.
{"formula": "Rb3Na2NpO6", "space_group": "C2/m", "property": "refractive index and optical absorption", "method": {"name": "r²SCAN by independent particles, moved to HSE06's gap, without excitons, local fields, phonons or spin–orbit coupling", "program": "dft", "known_error": "In our tests on 54 crystals with direct gaps over 1.2 eV, it missed the refractive index measured below the gap by 3% on average, while Abbe numbers were about a quarter too high, and absorption near the edge was often only half the measured."}, "notes": ["The onsets share the error of HSE06's gap. In our three tests on gaps that end in an empty f level, HSE06 without spin–orbit coupling lay 0 to 1.1 eV above the measured optical gap.", "Coordinates of k are in the reciprocal axes of the conventional cell.", "The remaining notes are on the crystal's structure and ground state.", "Where empty 5f levels set the gap, that in r²SCAN can be far narrower than a hybrid functional's, and we haven't tested it against measurement.", "With spin–orbit coupling a gap in r²SCAN is usually too narrow, so it needn't be nearer the real one than the gap without."], "caution": "Some of these results are doubtful; see the notes after them.", "structure": {"cell": {"a": 6.069, "b": 10.518, "c": 6.609, "beta": 106.95}, "sites": [["Rb", "2a", 0, 0, 0], ["Rb", "4g", 0, 0.3205, 0], ["Na", "4h", 0, 0.1665, 0.5], ["Np", "2d", 0, 0.5, 0.5], ["O", "4i", 0.2909, 0, 0.6916], ["O", "8j", 0.1995, 0.3625, 0.68]], "relaxed_in": "r²SCAN", "starting_structure": "a calculated one from the Alexandria database"}, "values": {"refractive_index_at_long_wavelengths": 1.84, "electronic_permittivity": 3.38, "refractive_index_at_589_nm": 1.89, "refractive_index_at_589_nm_by_polarisation": {"along b": 1.88, "at 6° from a": 1.88, "nearly perpendicular to the ab plane": 1.9}, "birefringence_at_long_wavelengths": 0.011, "birefringence_at_589_nm": 0.011, "abbe_number": 23, "onset_of_direct_absorption_at_1_per_μm_eV": 3.42, "onset_above_band_gap_eV": 0.12, "onset_of_direct_absorption_at_10_per_μm_eV": 4.39, "direct_absorption_at_589_nm_per_μm": 0, "efficiency_of_an_ideal_solar_cell_0.5_μm_thick_by_direct_absorption_percent": 0.8}, "ground_state": {"method": "r²SCAN", "program": "dft", "energy_above_hull_meV_per_atom": 30, "magnetic_order": "none"}, "notes_on_the_results": {"notes": ["Every transition is moved up by 1.75 eV, which makes the least direct gap 3.32 eV, as in HSE06. That is also its band gap, to within 0.02 eV.", "The transition across r²SCAN's least direct gap, at the zone-boundary point k = (0, 1, 0), is forbidden or nearly so: its Kane energy 2|p|²/m is under 0.01 eV. No transition at that point up to 3.0 eV higher has a mean Kane energy of 1 eV.", "Some polarisation reaches 1 per μm at 3.40 eV, but from 3.52 to 4.30 eV none does, and only at 4.32 eV do they all. The first polarisation lies at 3° from a and the last nearly perpendicular to the ab plane, 87° apart. In between, the strongest absorption falls back to 0.00 per μm, at 4.12 eV.", "Up to 10 eV, the mean ε₂, smoothed by 0.1 eV, has peaks of 6.1 at 4.7 eV, 1.6 at 6.2 eV, 7.2 at 7.3 eV and 7.1 at 8.4 eV.", "The shift exceeds the gap that it corrects, so the strength of the absorption near the edge is uncertain. With an empty 5f shell, the real absorption can begin far under HSE06's gap. UO₃'s begins about 1 eV under it (Wei et al., Chem. Sci. 16, 6744, 2025), and uranyl salts absorb from 2.5 eV (Skrodzki et al., Sci. Rep. 8, 11629, 2018), though our HSE06 gives UO₂F₂ a gap of 5.0 eV. If p, d or f levels of Np form a band edge, spin–orbit coupling mixes them, which can brighten a weak or forbidden transition, though not one that parity forbids, and can shrink the spread between polarisations. r²SCAN misplaces the f levels of Np, so the transitions from or to them are unreliable.", "Spin–orbit coupling, which is left out, narrows the least direct gap by 0.41 eV, and may move the onsets by as much. A solar cell's efficiency could be far from this one.", "A weaker band lies below the main absorption, and the onset at 1 per μm may be either's."]}, "run_times": {"this_property": ["HSE06 single point with band energies (12 atoms, 48 k-points, bands at 5 k-points): 96 s on 16 vCPUs (Intel Xeon).", "r²SCAN single point with independent-particle optics, 2 runs (12 atoms, 100 k-points): 17 s (1 k-point for the optics, 31 empty bands) and 5.7 min (54 empty bands, k·p interpolation between the k-points) on 4 vCPUs (Intel Xeon).", "Together these used 50 vCPU-minutes."]}}